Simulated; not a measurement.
{"formula": "Sc5Co2In4", "space_group": "Pbam", "property": "altermagnetism and spin splitting", "method": {"name": "r²SCAN", "program": "The DFT code and BoltzTraP2 26.3.1", "known_error": "Its classing of a given order agreed with a second analysis for all 137 antiferromagnets in our tests, and r²SCAN overstated the largest splitting by 40% in the one metal that we set against photoemission (Yang et al., arXiv:2405.12575)."}, "notes": ["A mean splitting is over a k-mesh with points where symmetry allows no splitting, which in our tests made it typically 5% too low, and can hide most of a small one.", "The search can miss an order that alternates from cell to cell, which would be no altermagnet. In our tests on 166 altermagnets that such a search had put below all other sorts of order, a missed one cut that lead by over 25% in a quarter of them, and lay below the altermagnet in two.", "The remaining notes are on the crystal's structure and ground state.", "r²SCAN puts the magnetic metals Cr, Fe and Co too low in energy beside many of their compounds, so one that has been made can seem unstable, most of all where that element is among its competing phases.", "r²SCAN can give a metal moments that are too large, or that the real one lacks, and can choose the wrong order."], "structure": {"cell": {"a": 7.586, "b": 17.343, "c": 3.301}, "sites": [["Sc", "2a", 0, 0, 0], ["Sc", "4g", 0.1254, 0.4119, 0], ["Sc", "4g", 0.244, 0.7216, 0], ["Co", "4h", 0.0371, 0.306, 0.5], ["In", "4h", 0.0677, 0.8475, 0.5], ["In", "4h", 0.2007, 0.5691, 0.5]], "relaxed_in": "r²SCAN", "starting_structure": "a calculated one from the Materials Project"}, "values": {"is_altermagnet": true, "largest_spin_moment_within_a_sphere_μB": 1.03, "wave_type": "d", "mean_splitting_in_the_top_1_eV_of_filled_states_eV": 0.018, "mean_splitting_in_the_bottom_1_eV_of_empty_states_eV": 0.016, "largest_splitting_in_those_filled_states_eV": 0.163, "largest_spin_polarisation_of_a_current_percent": 7, "is_clearly_below_other_sorts_of_order": null, "best_other_order_less_best_altermagnet_meV_per_magnetic_atom": 4.3}, "ground_state": {"method": "r²SCAN", "program": "dft", "energy_above_hull_meV_per_atom": 2, "magnetic_order": "antiferromagnetic"}, "notes_on_the_results": {"notes": ["In the calculated order, spins are parallel out to 3.30 Å, and opposed in all of the Co–Co pairs at 4.26 Å and in all at 5.39 Å. The real crystal's pattern can be another.", "It is an altermagnet, of d-wave type. No translation or inversion takes one spin's atoms to the other's, but a twofold screw rotation does. So the two spins' bands are split, with a sign that changes across two surfaces through Γ. Of the orders that were searched, the best that isn't an altermagnet lies 6.7 meV per Co higher. Some planes of its magnetic atoms lie 6.7 Å apart, and with the spins reversed in every other period across those it would be no altermagnet. With no atom moved, that order lies 4.3 meV per Co higher. The energy that is given for the best other order counts that one too.", "The splittings leave out spin–orbit coupling, and are between each band and the same band of the other spin at its k-point. The largest splitting found in the top 1 eV of the filled states is 0.16 eV, between −0.44 and −0.28 eV from the Fermi level, at a point near k = (0.3, 0.17, 0.41). Bands are paired in order of energy, which understates a splitting where they cross. By BoltzTraP2, at 300 K and with one relaxation time for both spins, a current is polarised by up to 7%, one way roughly along [3 1 0] and the other way roughly along [3 −1 0]. Here k is in the reciprocal axes of the conventional cell."]}, "run_times": {"this_property": ["BoltzTraP2, band interpolation and Boltzmann transport for one spin (22 atoms, 13 bands, 136 irreducible k-points): 2 s on 16 vCPUs (Intel Xeon).", "r²SCAN single point, 2 runs (spin-polarised): 42 s (22 atoms, 96 k-points) and 8.6 min (44 atoms, 48 k-points) on 16 vCPUs (AMD EPYC).", "Together these used 2.5 vCPU-hours."]}}